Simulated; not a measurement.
{"formula": "ZnPdF4", "space_group": "C2/c", "property": "magnetic ground state among collinear orders", "method": {"name": "r²SCAN", "program": "dft", "known_error": "On insulators without a U in our tests, it told rightly whether a magnet has a net moment or is an antiferromagnet in 124 of 135, missed measured ordered moments by 0.4 μB on average, and gave an order to 9 of 22 that really have none. Its competing phases and elements may have used any of our builds. Put on one zero, their energies agreed within 0.13 meV per atom in nine of ten, but about one magnetic run in fifty ended in another state."}, "notes": ["The moments are spins alone, and a site's is that within a sphere whose radius is about 0.4 of its atom's shortest bond.", "A label such as F1 counts that element's sites, in the structure's order."], "caution": "Some of these results are doubtful; see the notes after them.", "structure": {"cell": {"a": 7.239, "b": 11.206, "c": 5.056, "beta": 133.74}, "sites": [["Zn", "4e", 0, 0.0808, 0.25], ["Pd", "4e", 0, 0.6654, 0.25], ["F", "8f", 0.1734, 0.1988, 0.1823], ["F", "8f", 0.2367, 0.0431, 0.7838]], "relaxed_in": "r²SCAN", "starting_structure": "a calculated one from the Alexandria database"}, "values": {"magnetic_order": "antiferromagnetic", "kind_of_order_is_decided_in_this_method": true, "net_moment_μB_per_formula_unit": 0.0, "site_moments_μB": {"Pd": [1.43, -1.43], "F1": [0.13, -0.13], "F2": [0.06, -0.06]}, "list_of_orders": [{"order": "the ground state's order (spins opposed in none of the Pd–Pd pairs at 3.25 Å and all at 4.46 Å)", "energy_meV_per_magnetic_atom": -2.4}, {"order": "spins opposed in none of the Pd–Pd pairs at 3.25 Å and half at 4.46 Å", "energy_meV_per_magnetic_atom": -2.2}, {"order": "parallel spins", "energy_meV_per_magnetic_atom": 0}, {"order": "spins opposed in all of the Pd–Pd pairs at 3.25 Å and all at 4.46 Å", "energy_meV_per_magnetic_atom": 1.9}]}, "ground_state": {"method": "r²SCAN", "program": "dft", "energy_above_hull_meV_per_atom": 65}, "notes_on_the_results": {"notes": ["By their coarse meshes of k-points, the list's energies can be several meV off.", "Spins are parallel out to 3.23 Å, and opposed in all of the Pd–Pd pairs at 4.49 Å and in none at 5.06 Å. The spins form alternating (1 0 −1) layers, 2.5 Å apart.", "This is the lowest state found from 18 collinear starts. The list's distances and energies, per Pd, are from rougher runs with fewer k-points, on one structure close to the final one. With the two compared states relaxed and with the full k-points, this state lies 2.5 meV per Pd below parallel spins. The list leaves out further states, from +2.6 up.", "Without a U, the gap in r²SCAN of a compound with moments on an open d shell can be several times too narrow."]}}